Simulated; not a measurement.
{"formula": "MnHfBr6", "space_group": "P-31c", "property": "magnetic ground state among collinear orders", "method": {"name": "r²SCAN+U+rVV10 (U = 1.7 eV on Mn)", "program": "dft", "known_error": "On oxides and halides with a U in our tests, it told rightly whether a magnet has a net moment or is an antiferromagnet in 158 of 184, missed measured ordered moments by 0.3 μB on average, and gave an order to 10 of 11 that really have none. Its competing phases and elements may have used any of our builds. Put on one zero, their energies agreed within 0.13 meV per atom in nine of ten, but about one magnetic run in fifty ended in another state."}, "notes": ["The moments are spins alone, and a site's is that within a sphere whose radius is about 0.4 of its atom's shortest bond.", "The values with spin–orbit coupling rest on a further run, with no atom moved and the spins started along c. All the others leave it out.", "In our tests on five chlorides and bromides, the gap in r²SCAN with a U was up to 1.5 eV too narrow."], "caution": "Some of these results are doubtful; see the notes after them.", "values": {"magnetic_order": "antiferromagnetic", "kind_of_order_is_decided_in_this_method": true, "net_moment_μB_per_formula_unit": 0.0, "site_moments_μB": {"Mn": [4.55, -4.55]}, "with_spin_orbit": {"sizes_of_spin_moments_μB": {"Mn": 4.55}}, "without_it_on_the_same_k_points": {"sizes_of_spin_moments_μB": {"Mn": 4.55}}, "list_of_orders": [{"order": "the ground state's order (spins opposed in all of the Mn–Mn pairs at 6.22 Å and none at 6.65 Å)", "energy_meV_per_magnetic_atom": -0.6}, {"order": "spins opposed in none of the Mn–Mn pairs at 6.22 Å and 2/3 at 6.65 Å", "energy_meV_per_magnetic_atom": -0.5}, {"order": "spins opposed in half of the Mn–Mn pairs at 6.22 Å and 2/3 at 6.65 Å", "energy_meV_per_magnetic_atom": -0.4}, {"order": "spins opposed in all of the Mn–Mn pairs at 6.22 Å and 2/3 at 6.65 Å", "energy_meV_per_magnetic_atom": -0.4}, {"order": "parallel spins", "energy_meV_per_magnetic_atom": 0}]}, "structure": {"cell": {"a": 6.648, "c": 12.437}, "sites": [["Mn", "2a", 0, 0, 0.25], ["Hf", "2c", "1/3", "2/3", 0.25], ["Br", "12i", 0.0189, 0.3418, 0.1277]], "relaxed_in": "r²SCAN+U+rVV10 (U = 1.7 eV on Mn)", "starting_structure": "a calculated one, made by putting other elements into a structure from the Materials Project or the Crystallography Open Database and relaxing it with the learned potential PET-OMat"}, "ground_state": {"method": "r²SCAN+U+rVV10", "program": "dft", "energy_above_hull_meV_per_atom": 0}, "notes_on_the_results": {"notes": ["By their coarse meshes of k-points, the list's energies can be several meV off.", "The lowest orders that were compared lie within 1 meV per magnetic atom of each other, so in this method the crystal would order only below about 10 K, if at all, unless other pairs of spins couple more strongly.", "Spins are opposed in all of the Mn–Mn pairs at 6.22 Å and in none at 6.65 Å. The spins form alternating (001) layers, 6.2 Å apart. With its spins parallel, the net moment is 5.00 μB per formula unit, which counts the spin outside the spheres too.", "This is the lowest state found from 11 collinear starts. The list's distances and energies, per Mn, are from rougher runs with fewer k-points, on the structure relaxed from parallel spins. With the full k-points, and relaxed only where that promised a gain, this state lies 0.6 meV per Mn below parallel spins. Relaxing this order promised next to no gain, so its structure is the one to which the parallel start relaxed. The list leaves out further states, from −0.3 up."]}}